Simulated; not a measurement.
{"formula": "BaSm2Ti3O10", "space_group": "Cmcm", "property": "infrared spectrum", "method": {"name": "r²SCAN, from the harmonic vibrations at Γ and the Born charges", "program": "our DFT code", "known_error": "In our tests of r²SCAN on 200 measured infrared and Raman lines of 41 crystals, half of the frequencies were within 1.6% and nine in ten within 7%, soft ones worst, but no intensity was compared with a measurement; none of those tests used our PAW files with 4f in the core."}, "notes": ["By symmetry, the optical modes are 14Ag + 10B1g + 4B2g + 14B3g, seen in Raman spectra alone; 17B1u + 17B2u + 11B3u, seen in infrared spectra alone; and 6Au, seen in neither.", "Only a few kinds of bond are examined in naming a mode's motion, so it may also stretch others.", "The lines are at their harmonic, transverse frequencies, and a negative one is imaginary. Stability away from Γ wasn't calculated. Intensities are areas, averaged over directions and for a mole of the formula as it's written. A relative one has the largest as 100, and is null where symmetry forbids the line. Brackets give the direction of the field that is absorbed. Only the main shares of the kinetic energy are given.", "The remaining notes are on the crystal's structure and ground state.", "Sm is calculated as trivalent, with its 4f electrons held in the core, so their moment and levels are left out. Its PAW file is pslibrary's, regenerated with an added f projector that was set by agreement with VASP.", "Sm's empty 4f level may really lie below the conduction band, and narrow the gap.", "The gap in r²SCAN is usually too narrow, unless a real 4f level lies inside it."], "caution": "Some of these results are doubtful; see the notes after them.", "values": {"infrared_active_lines": 45, "strongest_line_cm-1": null, "as_calculated_for_the_unstable_structure": {"strongest_line_cm-1": 209, "its_intensity_km_per_mol": 4830, "total_intensity_km_per_mol": 23744, "highest_polar_longitudinal_frequency_cm-1": 878, "lines": [{"frequency_cm-1": -74, "symmetry": "B1u (∥ c)", "relative_intensity": 39, "raman_active": false, "kinetic_energy": "O 60%, Sm 36%"}, {"frequency_cm-1": 45, "symmetry": "B3g", "relative_intensity": null, "raman_active": true, "kinetic_energy": "Sm 86%"}, {"frequency_cm-1": 67, "symmetry": "B1g", "relative_intensity": null, "raman_active": true, "kinetic_energy": "Sm 40%, Ba 33%, Ti 16%"}, {"frequency_cm-1": 71, "symmetry": "B3u (∥ a)", "relative_intensity": 0, "raman_active": false, "kinetic_energy": "Ba 60%, Sm 26%"}, {"frequency_cm-1": 72, "symmetry": "B1u (∥ c)", "relative_intensity": 0, "raman_active": false, "kinetic_energy": "Sm 52%, O 41%"}, {"frequency_cm-1": 74, "symmetry": "B2u (∥ b)", "relative_intensity": 0, "raman_active": false, "kinetic_energy": "Sm 91%"}, {"frequency_cm-1": 75, "symmetry": "Ag", "relative_intensity": null, "raman_active": true, "kinetic_energy": "Ba 91%"}, {"frequency_cm-1": 83, "symmetry": "B1u (∥ c)", "relative_intensity": 0, "raman_active": false, "kinetic_energy": "Ba 66%, Sm 16%"}, {"frequency_cm-1": 87, "symmetry": "B3u (∥ a)", "relative_intensity": 0, "raman_active": false, "kinetic_energy": "Sm 84%"}, {"frequency_cm-1": 88, "symmetry": "B2u (∥ b)", "relative_intensity": 8, "raman_active": false, "kinetic_energy": "Ba 71%, O 17%"}, {"frequency_cm-1": 90, "symmetry": "B1g", "relative_intensity": null, "raman_active": true, "kinetic_energy": "Sm 54%, Ba 40%"}, {"frequency_cm-1": 92, "symmetry": "Ag", "relative_intensity": null, "raman_active": true, "kinetic_energy": "Sm 90%"}, {"frequency_cm-1": 99, "symmetry": "B1g", "relative_intensity": null, "raman_active": true, "kinetic_energy": "Sm 79%, Ba 19%"}, {"frequency_cm-1": 109, "symmetry": "B3g", "relative_intensity": null, "raman_active": true, "kinetic_energy": "Sm 40%, Ba 26%, Ti 20%"}, {"frequency_cm-1": 119, "symmetry": "Ag", "relative_intensity": null, "raman_active": true, "kinetic_energy": "Sm 71%, O 16%"}, {"frequency_cm-1": 143, "symmetry": "B3u (∥ a)", "relative_intensity": 17, "raman_active": false, "kinetic_energy": "Ti 76%, O 18%"}, {"frequency_cm-1": 143, "symmetry": "B1u (∥ c)", "relative_intensity": 16, "raman_active": false, "kinetic_energy": "Ti 72%, O 20%"}, {"frequency_cm-1": 144, "symmetry": "Au", "relative_intensity": null, "raman_active": false, "kinetic_energy": "Ti 99%"}, {"frequency_cm-1": 144, "symmetry": "B3g", "relative_intensity": null, "raman_active": true, "kinetic_energy": "Ba 61%"}, {"frequency_cm-1": 158, "symmetry": "B1g", "relative_intensity": null, "raman_active": true, "kinetic_energy": "Ti 45%, O 28%, Sm 22%"}, {"frequency_cm-1": 160, "symmetry": "B3u (∥ a)", "relative_intensity": 3, "raman_active": false, "kinetic_energy": "Ti 40%, Sm 38%, O 20%"}, {"frequency_cm-1": 161, "symmetry": "Au", "relative_intensity": null, "raman_active": false, "kinetic_energy": "Ti 78%, O 22%"}, {"frequency_cm-1": 165, "symmetry": "B1u (∥ c)", "relative_intensity": 5, "raman_active": false, "kinetic_energy": "O 66%, Ti 30%"}, {"frequency_cm-1": 166, "symmetry": "B2u (∥ b)", "relative_intensity": 4, "raman_active": false, "kinetic_energy": "Sm 41%, O 37%, Ti 20%"}, {"frequency_cm-1": 170, "symmetry": "B2g", "relative_intensity": null, "raman_active": true, "kinetic_energy": "Ti 88%"}, {"frequency_cm-1": 174, "symmetry": "B3g", "relative_intensity": null, "raman_active": true, "kinetic_energy": "Ti 55%, Sm 27%"}, {"frequency_cm-1": 180, "symmetry": "B1u (∥ c)", "relative_intensity": 6, "raman_active": false, "kinetic_energy": "Ti 61%, Sm 21%"}, {"frequency_cm-1": 185, "symmetry": "B2u (∥ b)", "relative_intensity": 0, "raman_active": false, "kinetic_energy": "O 79%, Ti 17%"}, {"frequency_cm-1": 203, "symmetry": "B1u (∥ c)", "relative_intensity": 17, "raman_active": false, "kinetic_energy": "O 51%, Ti 33%, Sm 16%"}, {"frequency_cm-1": 209, "symmetry": "B3u (∥ a)", "relative_intensity": 100, "raman_active": false, "kinetic_energy": "O 63%, Ti 36%", "motion": "stretches Ti–O"}, {"frequency_cm-1": 218, "symmetry": "Ag", "relative_intensity": null, "raman_active": true, "kinetic_energy": "Ti 45%, O 29%, Sm 26%"}, {"frequency_cm-1": 219, "symmetry": "B1u (∥ c)", "relative_intensity": 10, "raman_active": false, "kinetic_energy": "O 53%, Ti 47%"}, {"frequency_cm-1": 222, "symmetry": "B2u (∥ b)", "relative_intensity": 2, "raman_active": false, "kinetic_energy": "Ti 46%, O 46%"}, {"frequency_cm-1": 231, "symmetry": "B1g", "relative_intensity": null, "raman_active": true, "kinetic_energy": "O 75%, Ti 22%"}, {"frequency_cm-1": 238, "symmetry": "B3g", "relative_intensity": null, "raman_active": true, "kinetic_energy": "Ti 38%, O 36%, Sm 23%"}, {"frequency_cm-1": 238, "symmetry": "B3u (∥ a)", "relative_intensity": 2, "raman_active": false, "kinetic_energy": "O 92%"}, {"frequency_cm-1": 255, "symmetry": "B2u (∥ b)", "relative_intensity": 1, "raman_active": false, "kinetic_energy": "O 96%"}, {"frequency_cm-1": 256, "symmetry": "Ag", "relative_intensity": null, "raman_active": true, "kinetic_energy": "O 94%"}, {"frequency_cm-1": 265, "symmetry": "Au", "relative_intensity": null, "raman_active": false, "kinetic_energy": "O 82%, Ti 18%"}, {"frequency_cm-1": 269, "symmetry": "B3g", "relative_intensity": null, "raman_active": true, "kinetic_energy": "O 75%, Ti 17%", "motion": "stretches Ti–O"}, {"frequency_cm-1": 277, "symmetry": "Ag", "relative_intensity": null, "raman_active": true, "kinetic_energy": "O 93%"}, {"frequency_cm-1": 280, "symmetry": "B3u (∥ a)", "relative_intensity": 11, "raman_active": false, "kinetic_energy": "O 87%"}, {"frequency_cm-1": 281, "symmetry": "Au", "relative_intensity": null, "raman_active": false, "kinetic_energy": "O 96%"}, {"frequency_cm-1": 290, "symmetry": "B1u (∥ c)", "relative_intensity": 59, "raman_active": false, "kinetic_energy": "O 81%, Ti 17%", "motion": "stretches Ti–O"}, {"frequency_cm-1": 292, "symmetry": "B1g", "relative_intensity": null, "raman_active": true, "kinetic_energy": "O 82%, Ti 16%"}, {"frequency_cm-1": 296, "symmetry": "B2u (∥ b)", "relative_intensity": 0, "raman_active": false, "kinetic_energy": "O 84%, Ti 15%"}, {"frequency_cm-1": 298, "symmetry": "B2g", "relative_intensity": null, "raman_active": true, "kinetic_energy": "O 89%"}, {"frequency_cm-1": 300, "symmetry": "B3u (∥ a)", "relative_intensity": 8, "raman_active": false, "kinetic_energy": "O 88%"}, {"frequency_cm-1": 301, "symmetry": "B3g", "relative_intensity": null, "raman_active": true, "kinetic_energy": "O 89%"}, {"frequency_cm-1": 304, "symmetry": "B1u (∥ c)", "relative_intensity": 0, "raman_active": false, "kinetic_energy": "O 95%"}, {"frequency_cm-1": 308, "symmetry": "B3g", "relative_intensity": null, "raman_active": true, "kinetic_energy": "O 98%"}, {"frequency_cm-1": 317, "symmetry": "B2u (∥ b)", "relative_intensity": 0, "raman_active": false, "kinetic_energy": "O 52%, Ti 46%"}, {"frequency_cm-1": 323, "symmetry": "Ag", "relative_intensity": null, "raman_active": true, "kinetic_energy": "O 63%, Ti 35%"}, {"frequency_cm-1": 329, "symmetry": "B1g", "relative_intensity": null, "raman_active": true, "kinetic_energy": "O 98%"}, {"frequency_cm-1": 346, "symmetry": "B2g", "relative_intensity": null, "raman_active": true, "kinetic_energy": "O 100%"}, {"frequency_cm-1": 348, "symmetry": "B2u (∥ b)", "relative_intensity": 4, "raman_active": false, "kinetic_energy": "O 80%, Ti 17%"}, {"frequency_cm-1": 349, "symmetry": "B1u (∥ c)", "relative_intensity": 0, "raman_active": false, "kinetic_energy": "O 68%, Ti 28%"}, {"frequency_cm-1": 352, "symmetry": "B1g", "relative_intensity": null, "raman_active": true, "kinetic_energy": "O 99%"}, {"frequency_cm-1": 362, "symmetry": "Ag", "relative_intensity": null, "raman_active": true, "kinetic_energy": "O 93%"}, {"frequency_cm-1": 374, "symmetry": "B2u (∥ b)", "relative_intensity": 2, "raman_active": false, "kinetic_energy": "O 87%"}, {"frequency_cm-1": 375, "symmetry": "Ag", "relative_intensity": null, "raman_active": true, "kinetic_energy": "O 100%"}, {"frequency_cm-1": 386, "symmetry": "B3g", "relative_intensity": null, "raman_active": true, "kinetic_energy": "O 88%"}, {"frequency_cm-1": 392, "symmetry": "B3u (∥ a)", "relative_intensity": 8, "raman_active": false, "kinetic_energy": "O 98%"}, {"frequency_cm-1": 395, "symmetry": "B2u (∥ b)", "relative_intensity": 16, "raman_active": false, "kinetic_energy": "O 84%"}, {"frequency_cm-1": 397, "symmetry": "B1u (∥ c)", "relative_intensity": 1, "raman_active": false, "kinetic_energy": "O 63%, Ti 32%"}, {"frequency_cm-1": 406, "symmetry": "B1g", "relative_intensity": null, "raman_active": true, "kinetic_energy": "O 99%"}, {"frequency_cm-1": 449, "symmetry": "B2u (∥ b)", "relative_intensity": 28, "raman_active": false, "kinetic_energy": "O 60%, Ti 39%"}, {"frequency_cm-1": 470, "symmetry": "B2u (∥ b)", "relative_intensity": 5, "raman_active": false, "kinetic_energy": "O 58%, Ti 39%"}, {"frequency_cm-1": 475, "symmetry": "Ag", "relative_intensity": null, "raman_active": true, "kinetic_energy": "O 79%, Ti 20%"}, {"frequency_cm-1": 504, "symmetry": "Au", "relative_intensity": null, "raman_active": false, "kinetic_energy": "O 99%", "motion": "stretches Ti–O"}, {"frequency_cm-1": 504, "symmetry": "B2u (∥ b)", "relative_intensity": 1, "raman_active": false, "kinetic_energy": "O 73%, Ti 26%"}, {"frequency_cm-1": 511, "symmetry": "B1u (∥ c)", "relative_intensity": 2, "raman_active": false, "kinetic_energy": "O 85%", "motion": "stretches Ti–O"}, {"frequency_cm-1": 513, "symmetry": "Ag", "relative_intensity": null, "raman_active": true, "kinetic_energy": "O 84%"}, {"frequency_cm-1": 518, "symmetry": "B2g", "relative_intensity": null, "raman_active": true, "kinetic_energy": "O 99%", "motion": "stretches Ti–O"}, {"frequency_cm-1": 526, "symmetry": "B1u (∥ c)", "relative_intensity": 2, "raman_active": false, "kinetic_energy": "O 100%", "motion": "stretches Ti–O"}, {"frequency_cm-1": 531, "symmetry": "B3g", "relative_intensity": null, "raman_active": true, "kinetic_energy": "O 99%", "motion": "stretches Ti–O"}, {"frequency_cm-1": 536, "symmetry": "B3g", "relative_intensity": null, "raman_active": true, "kinetic_energy": "O 100%", "motion": "stretches Ti–O"}, {"frequency_cm-1": 540, "symmetry": "Ag", "relative_intensity": null, "raman_active": true, "kinetic_energy": "O 73%, Ti 27%"}, {"frequency_cm-1": 549, "symmetry": "B3u (∥ a)", "relative_intensity": 5, "raman_active": false, "kinetic_energy": "O 100%", "motion": "stretches Ti–O"}, {"frequency_cm-1": 549, "symmetry": "B1u (∥ c)", "relative_intensity": 20, "raman_active": false, "kinetic_energy": "O 99%", "motion": "stretches Ti–O"}, {"frequency_cm-1": 554, "symmetry": "B1g", "relative_intensity": null, "raman_active": true, "kinetic_energy": "O 100%", "motion": "stretches Ti–O"}, {"frequency_cm-1": 562, "symmetry": "Au", "relative_intensity": null, "raman_active": false, "kinetic_energy": "O 100%", "motion": "stretches Ti–O"}, {"frequency_cm-1": 564, "symmetry": "B2u (∥ b)", "relative_intensity": 0, "raman_active": false, "kinetic_energy": "O 61%, Ti 39%"}, {"frequency_cm-1": 582, "symmetry": "B3u (∥ a)", "relative_intensity": 20, "raman_active": false, "kinetic_energy": "O 100%", "motion": "stretches Ti–O"}, {"frequency_cm-1": 609, "symmetry": "B2u (∥ b)", "relative_intensity": 50, "raman_active": false, "kinetic_energy": "O 83%, Ti 17%", "motion": "stretches Ti–O"}, {"frequency_cm-1": 653, "symmetry": "B1u (∥ c)", "relative_intensity": 5, "raman_active": false, "kinetic_energy": "O 79%, Ti 21%", "motion": "stretches Ti–O"}, {"frequency_cm-1": 679, "symmetry": "B3g", "relative_intensity": null, "raman_active": true, "kinetic_energy": "O 83%, Ti 16%", "motion": "stretches Ti–O"}, {"frequency_cm-1": 685, "symmetry": "Ag", "relative_intensity": null, "raman_active": true, "kinetic_energy": "O 98%", "motion": "stretches Ti–O"}, {"frequency_cm-1": 745, "symmetry": "B3g", "relative_intensity": null, "raman_active": true, "kinetic_energy": "O 99%", "motion": "stretches Ti–O"}, {"frequency_cm-1": 789, "symmetry": "B1u (∥ c)", "relative_intensity": 0, "raman_active": false, "kinetic_energy": "O 90%", "motion": "stretches Ti–O"}, {"frequency_cm-1": 792, "symmetry": "B3g", "relative_intensity": null, "raman_active": true, "kinetic_energy": "O 88%", "motion": "stretches Ti–O"}, {"frequency_cm-1": 830, "symmetry": "B2u (∥ b)", "relative_intensity": 13, "raman_active": false, "kinetic_energy": "O 76%, Ti 24%", "motion": "stretches Ti–O"}, {"frequency_cm-1": 875, "symmetry": "Ag", "relative_intensity": null, "raman_active": true, "kinetic_energy": "O 74%, Ti 26%", "motion": "stretches Ti–O"}]}}, "structure": {"cell": {"a": 3.88, "b": 28.057, "c": 7.603}, "sites": [["Ba", "4c", 0, 0.2565, 0.25], ["Sm", "4c", 0, 0.4273, 0.25], ["Sm", "4c", 0, 0.5805, 0.25], ["Ti", "4a", 0, 0, 0], ["Ti", "8f", 0, 0.1454, 0.5053], ["O", "4b", 0, 0.5, 0], ["O", "4c", 0, 0.1472, 0.25], ["O", "4c", 0, 0.8787, 0.25], ["O", "4c", 0, 0.9812, 0.25], ["O", "8f", 0, 0.0664, 0.0599], ["O", "8f", 0, 0.2068, 0.5481], ["O", "8f", 0, 0.3705, 0.008]], "relaxed_in": "r²SCAN", "starting_structure": "a calculated one from the Materials Project"}, "ground_state": {"method": "r²SCAN", "program": "our DFT code", "energy_above_hull_meV_per_atom": 18, "magnetic_order_without_4f_moments": "none"}, "notes_on_the_results": {"notes": ["No line or strength counts as a value, since the structure is unstable.", "The Born charges, as means over directions and each element's atoms, are 2.97 for Ba, 3.98 for Sm, 5.64 for Ti and −2.79 for O. A line's dipole needn't follow from the mean Born charges, since their principal values run from 2.99 to 4.50 for Sm and from −5.43 to −1.46 for O.", "An imaginary frequency means that in r²SCAN the crystal would distort along that vibration. Moving the atoms along the vibration at 74i cm⁻¹ would lower the space group to Cmc2_1."]}, "run_times": {"this_property": ["Our DFT code, r²SCAN DFPT Γ-point phonons, permittivity and Born charges with their ground state (32 atoms, 60 k-points, 120-point k-mesh for the field's response in a reduced basis): 4.1 h on 16 vCPUs (Intel Xeon)."]}}